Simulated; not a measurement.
{"formula": "La2Ru3B5", "space_group": "C2", "property": "electric field gradients and quadrupole couplings", "method": {"name": "r²SCAN", "program": "dft", "known_error": "In our tests on 74 crystals, 83 quadrupole couplings of various elements lay typically 10% from the measured ones, and within 25% four times in five, though small ones can be far off."}, "notes": ["The gradients are for atoms at rest. Vzz is the tensor's principal value of largest size. A coupling is the size of eQVzz/h, for the isotope's tabulated quadrupole moment Q (Stone, IAEA, INDC(NDS)-0833, 2021). A site's number counts its element's sites in the structure's order."], "caution": "Some of these results are doubtful; see the notes after them.", "structure": {"cell": {"a": 10.798, "b": 4.078, "c": 8.128, "beta": 126.13}, "sites": [["La", "4c", 0.1737, 0, 0.7629], ["Ru", "2a", 0, 0.2079, 0], ["Ru", "4c", 0.1316, 0.4874, 0.4072], ["B", "2b", 0, 0.4901, 0.5], ["B", "4c", 0.0215, 0.7201, 0.1184], ["B", "4c", 0.1407, 0.9986, 0.3152]], "relaxed_in": "r²SCAN", "starting_structure": "a calculated one from the Alexandria database"}, "values": {"sites": {"La": {"Vzz_1e21_V_per_m2": -17.3, "asymmetry": 0.33, "isotope": "139La", "quadrupole_coupling_size_MHz": 86.1, "highest_NQR_line_MHz": 18.3}, "Ru1": {"Vzz_1e21_V_per_m2": 8.31, "asymmetry": 0.76, "isotope": "101Ru", "quadrupole_coupling_size_MHz": 92.4, "highest_NQR_line_MHz": 25.4}, "Ru2": {"Vzz_1e21_V_per_m2": -4.34, "asymmetry": 0.47, "isotope": "101Ru", "quadrupole_coupling_size_MHz": 48.2, "highest_NQR_line_MHz": 13.9}, "B1": {"Vzz_1e21_V_per_m2": -1.67, "asymmetry": 0.12, "Vzz_axis": "towards a neighbouring Ru", "isotope": "11B", "quadrupole_coupling_size_MHz": 1.64, "highest_NQR_line_MHz": 0.821}, "B2": {"Vzz_1e21_V_per_m2": 1.43, "asymmetry": 0.38, "Vzz_axis": "at 76° to its shortest bond (to B)", "isotope": "11B", "quadrupole_coupling_size_MHz": 1.4, "highest_NQR_line_MHz": 0.717}, "B3": {"Vzz_1e21_V_per_m2": 1.22, "asymmetry": 0.09, "Vzz_axis": "at 90° to its shortest bond (to B)", "isotope": "11B", "quadrupole_coupling_size_MHz": 1.2, "highest_NQR_line_MHz": 0.601}}}, "ground_state": {"method": "r²SCAN", "program": "dft", "energy_above_hull_meV_per_atom": 42, "magnetic_order": "none"}, "notes_on_the_results": {"notes": ["By Löwdin's projections, B1's p orbital along the axis of Vzz holds 0.88 electrons, and the two across it 0.75 each on average; B2's p orbital along the axis of Vzz holds 0.77 electrons, and the two across it 0.90 each on average; B3's p orbital along the axis of Vzz holds 0.73 electrons, and the two across it 0.88 each on average. These counts move charge from anions to cations, so they compare only between sites with like neighbours, and to about 0.03 electron. In our tests an imbalance of under 0.2 electron followed the gradient poorly.", "At La, Ru1 and Ru2, a coarser mesh of k-points may change the gradient by up to a quarter, or by 0.04 × 10²¹ V/m² where it is small."]}, "run_times": {"this_property": ["r²SCAN single point with electric field gradients, 2 runs (10 atoms): 21 s (1,344 k-points) and 40 s (3,000 k-points) on 16 vCPUs (AMD EPYC).", "r²SCAN single point (10 atoms, 576 k-points): 15 s on 16 vCPUs (AMD EPYC).", "Together these used 20 vCPU-minutes."]}}